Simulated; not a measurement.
{"title": "Ligand's swap with surface hydrogen, on Si(100)-(2×1), with one H on each dimer atom: SiMe₃Cl swaps Cl for the hydrogen of Si–H", "sort": "ligand's swap with surface hydrogen", "process": "Steps of this sort occur in area-selective deposition. These molecules and this surface are one of many combinations that were calculated for comparison, and need not be a working process.", "equation": "Si–H* + SiMe₃Cl → Si–Cl* + SiHMe₃", "notation": "A star marks what is bound to the surface. Me is methyl.", "surface": "Si(100)-(2×1), with one H on each dimer atom", "molecules": ["SiMe₃Cl, chlorotrimethylsilane"], "series": [{"series": "on Si(100)-(2×1), with one H on each dimer atom: SiMe₃L swaps L for the hydrogen of Si–H", "what_changes": "the ligand L", "here": "Cl"}, {"series": "on Si(100)-(2×1), with one H on each dimer atom: a precursor of Si swaps Cl for the hydrogen of Si–H", "what_changes": "the rest of the precursor", "here": "SiMe₃Cl"}], "method": {"slab": "The slab was cut from the bulk crystal, with 7 atomic layers and an H-capped back. The lowest 2 layers and their H are held. The cell has r²SCAN+rVV10's own lattice constants. This is the flat monohydride, whereas a wafer that was last cleaned in HF is rougher and richer in H. For this record DFT relaxed all but the 32 held atoms of the slab's 80 (Si₅₆H₂₄), in a periodic cell of 10.87 by 10.87 Å at 90° (1.18 nm²) that is 27.5 Å high.", "dft": "Plane-wave PAW DFT in our DFT code, with a cutoff of 510 eV (around which the plane waves fade out), a 2×2 mesh of k-points shifted from Γ by 0.5 and 0.5 of a step, Gaussian smearing of 0.01 eV and a dipole correction. Each gas is one molecule in a box, at the same cutoff. Structures were converged on r²SCAN+rVV10's own forces, to 0.03 eV/Å unless a doubt says otherwise, by our optimiser, in which a learned potential only chooses the next point. Each energy is then a single point with a search for lower electronic states, magnetic ones included. The values in HSE06-D3(BJ), rev-vdW-DF2, RPBE and ωB97M-V are such single points on r²SCAN+rVV10's structures, and not those methods' own minima or saddles. RPBE has no dispersion term, so can put a state that dispersion binds, as it does a large adsorbed molecule, far too high.", "search": "Paths were searched with the potential PET-MAD (PET-MAD-S 1.6, learned from r²SCAN without spin), with D3(BJ) added. From 1 choice of reacting atoms it relaxed 224 poses with the bonds half made, tried to climb from 32 of them to saddles, and drove the bonds from 20 other starts, and found 31 paths, repeats included. A second learned potential made 151 further searches for saddles and relaxed 200 poses of the adsorbed gas. The path that is given began as the second potential's proposal. 4 of the lowest paths were then tried in DFT. The record gives one that runs downhill from the gas if there is one, and otherwise the lowest, preferring those without side reactions. Each saddle has a negative curvature in DFT, and was followed down on both sides. A lower path, or another reaction altogether, may exist. Any barrier between the gas and the path's start wasn't searched for in DFT.", "clusters": "A value “on a cluster” is the slab's in ωB97M-V, plus the named method's less ωB97M-V's on C3H19ClSi5, which is cut from each structure around the reacting atoms, with H on its 8 cut bonds. A gas is its own cluster. Those runs are our DFT code's, all-electron and scalar-relativistic, with the functionals in x2c-TZVPPall with added diffuse functions, and with no counterpoise correction. CCSD(T) is on restricted Hartree–Fock orbitals, with a frozen core and frozen natural orbitals, in x2c-TZVPPall, and MP2 adds the step to x2c-QZVPPall with diffuse functions, without extrapolating. Whatever the cluster leaves out, such as most of a molecule's binding by dispersion, stays the hybrid's. As a test of the cut, the change from r²SCAN+rVV10 to ωB97M-V in the reaction energy differs by 0.00 eV between cluster and slab, or 1% of that value.", "zero_point_terms": "They are harmonic, from the vibrations of 20 atoms at and around the reacting bonds, with all the others held. Each is for r²SCAN+rVV10's own states, and needn't suit a method whose value is between others.", "warnings": "The optimiser's points go through the program's interface for dynamics, which can warn of a trajectory's energy whenever the search jumps to an unrelated structure. A real change of electronic state at a given structure shows against its single point, and is then listed as a doubt."}, "known_errors": ["This sort of step hasn't been checked against measurements. Where 17 of our saddles' energies from the gas were set against experiments, mostly for small molecules on silicon and metals, r²SCAN+rVV10 was off by 0.38 eV on average (70% of their mean size), and too low in 16. On the same structures the error was 0.30 eV (55%) in rev-vdW-DF2, 0.28 eV (51%) in RPBE.", "In 97 random steps of this kind, searched with one potential, a second search with twice the tries found a path more than 0.1 eV lower, or one with no barrier, in 16, where barriers averaged 0.9 eV. Three slower ones hadn't ended, and neither search can find a mechanism that wasn't among its routes.", "On our structures, mostly of non-metals, VASP's single points repeated 133 of r²SCAN+rVV10's barriers to 0.008 eV on average (1% of their mean size), and 159 reaction energies to 0.012 eV (1%). A finer k-mesh moved such values by under 0.01 eV on average (under 1%), and by 0.17 eV at most.", "Energies are electronic ones, extrapolated to no smearing, with no zero-point, thermal or entropy terms and no spin–orbit coupling. They hold for this slab and coverage, and the slab's size wasn't varied for this case."], "doubts": ["Some of these results are doubtful; see the notes after them."], "reacting_bonds": {"site_and_mechanism": "at a SiH bonded to three Si", "bonds_to_form": ["Si55–Cl94", "Si81–H79"], "bonds_to_break": ["Si55–H79"], "bonds_free_to_break_or_stay": ["Si81–Cl94"]}, "outcome": "One saddle was found on the path.", "values": [{"quantity": "barrier, for a part of the step", "definition": "The energy of the saddle less that of the path's start.", "eV": {"r²SCAN+rVV10": 1.62, "CCSD(T) on a cluster": 1.73, "HSE06-D3(BJ)": 1.61, "rev-vdW-DF2": 1.5, "RPBE": 2.07, "ωB97M-V": 1.63}, "agreement": "The slab's 4 methods with dispersion span 0.13 eV, or 8% of r²SCAN+rVV10's value.", "zero_point_term_to_add_eV": {"r²SCAN+rVV10": -0.02}}, {"quantity": "saddle's energy from the gas, for a part of the step", "definition": "The energy of the saddle less that of the reactants apart. It's negative where the saddle lies below the gas's level.", "eV": {"r²SCAN+rVV10": 1.32, "CCSD(T) on a cluster": 1.34, "HSE06-D3(BJ)": 1.18, "rev-vdW-DF2": 1.19, "RPBE": 2.36, "ωB97M-V": 1.24}, "agreement": "The slab's 4 methods with dispersion agree on the sign, and span 0.14 eV, or 11% of r²SCAN+rVV10's value. RPBE, without dispersion, has the same sign as r²SCAN+rVV10.", "zero_point_term_to_add_eV": {"r²SCAN+rVV10": 0.0}}, {"quantity": "reverse barrier, for a part of the step", "definition": "The energy of the saddle less that of the path's end.", "eV": {"r²SCAN+rVV10": 1.37, "CCSD(T) on a cluster": 1.47, "HSE06-D3(BJ)": 1.38, "rev-vdW-DF2": 1.29, "RPBE": 1.91, "ωB97M-V": 1.37}, "agreement": "The slab's 4 methods with dispersion span 0.09 eV, or 7% of r²SCAN+rVV10's value.", "zero_point_term_to_add_eV": {"r²SCAN+rVV10": -0.04}}, {"quantity": "largest rise", "definition": "Each method's own largest rise from one state to a later one, between the reactants and the products, among the states that it calculated. In r²SCAN+rVV10 it's from the path's start to the saddle.", "eV": {"r²SCAN+rVV10": 1.62, "CCSD(T) on a cluster": 1.73, "HSE06-D3(BJ)": 1.61, "rev-vdW-DF2": 1.5, "RPBE": 2.36, "ωB97M-V": 1.63}, "agreement": "The slab's 4 methods with dispersion span 0.13 eV, or 8% of r²SCAN+rVV10's value.", "zero_point_term_to_add_eV": {"r²SCAN+rVV10": -0.02}}, {"quantity": "adsorption energy", "definition": "The energy of the path's start less that of the reactants apart. It's negative where the gas binds, before it reacts. Only places near the reacting sites were searched.", "eV": {"r²SCAN+rVV10": -0.29, "CCSD(T) on a cluster": -0.38, "HSE06-D3(BJ)": -0.43, "rev-vdW-DF2": -0.31, "RPBE": 0.29, "ωB97M-V": -0.39}, "agreement": "The slab's 4 methods with dispersion agree on the sign, and span 0.14 eV, or 48% of r²SCAN+rVV10's value. RPBE, without dispersion, has the opposite sign to r²SCAN+rVV10.", "zero_point_term_to_add_eV": {"r²SCAN+rVV10": 0.02}}, {"quantity": "reaction energy", "definition": "The energy of the products apart less that of the reactants apart. It's negative where the step releases energy. The surface after was relaxed from this path's end, and may not be in its lowest form.", "eV": {"r²SCAN+rVV10": 0.23, "CCSD(T) on a cluster": 0.22, "HSE06-D3(BJ)": 0.17, "rev-vdW-DF2": 0.17, "RPBE": 0.23, "ωB97M-V": 0.22}, "agreement": "The slab's 4 methods with dispersion agree on the sign, and span 0.06 eV, or 26% of r²SCAN+rVV10's value. RPBE, without dispersion, has the same sign as r²SCAN+rVV10.", "zero_point_term_to_add_eV": {"r²SCAN+rVV10": 0.0}}, {"quantity": "reaction energy before anything leaves", "definition": "The energy of the path's end less that of the reactants apart.", "eV": {"r²SCAN+rVV10": -0.04, "CCSD(T) on a cluster": -0.13, "HSE06-D3(BJ)": -0.2, "rev-vdW-DF2": -0.1, "RPBE": 0.45, "ωB97M-V": -0.14}, "agreement": "The slab's 4 methods with dispersion agree on the sign, and span 0.16 eV. RPBE, without dispersion, has the opposite sign to r²SCAN+rVV10.", "zero_point_term_to_add_eV": {"r²SCAN+rVV10": 0.04}}, {"quantity": "desorption energy of what leaves", "definition": "The energy of the products apart less that of the path's end. It includes the surface's relaxation afterwards, and no barrier to it was searched for.", "eV": {"r²SCAN+rVV10": 0.27, "CCSD(T) on a cluster": 0.35, "HSE06-D3(BJ)": 0.37, "rev-vdW-DF2": 0.27, "RPBE": -0.22, "ωB97M-V": 0.36}, "agreement": "The slab's 4 methods with dispersion agree on the sign, and span 0.10 eV, or 37% of r²SCAN+rVV10's value. RPBE, without dispersion, has the opposite sign to r²SCAN+rVV10.", "zero_point_term_to_add_eV": {"r²SCAN+rVV10": -0.04}}], "notes": ["Where two minima follow each other on the path, the saddle between them wasn't located. They can differ in conformation or in bonding.", "A separate search over sites and conformers found no product of this equation alone that lies more than 0.05 eV below this path's.", "No rate is given, since the barrier or the vibrations that were calculated don't support one."], "states": {"about": "All of these are r²SCAN+rVV10's, unless a key names another method. An atom's number is its place in the cell, and a bonded neighbour is any atom within about 1.3 times the sum of the covalent radii, which at a saddle can be a mere contact. Energies count from the surface before the step, with any arriving gas far away. An imaginary wavenumber is from DFT's curvature along a direction that the optimiser's model gave, so its size is a lower limit. Stiff vibrations are the harmonic ones above 1300 cm⁻¹, of the atoms around the reacting bonds alone. Bader's charges are left out where their basins were doubtful, and on a slab with covalent bonds between like atoms, where their signs can mislead. Löwdin's are on another scale, and are too positive by the electrons that their orbitals miss, as their mean shows. A slab's gap and edges are those of the whole thin slab at its k-points, surface states and underside included, so they aren't the material's own. Those points omit Γ, so they can overstate even the slab's gap, and serve only to compare states. Where a molecule has no bound empty level, its LUMO is a state of its box. The dipole is the whole cell's, and is positive where its positive end is on top.", "in_order": [{"state": "the surface before the step", "is": "a minimum", "lengths_Å": {"Si55–H79": 1.49}, "stiff_vibrations_per_cm": [2155, 2161], "bonded_neighbours_Å": {"Si55": "H79 1.49, Si42 2.36, Si47 2.36, Si54 2.41", "H79": "Si55 1.49"}, "loewdin_charges_e": {"Si55": 0.15, "H79": -0.04, "mean of all atoms": 0.04}, "gap_eV": {"r²SCAN+rVV10": 1.69, "HSE06-D3(BJ)": 2.12}, "band_edges_from_the_vacuum_eV": {"r²SCAN+rVV10": {"highest_filled": -5.24, "lowest_empty": -3.56}, "HSE06-D3(BJ)": {"highest_filled": -5.49, "lowest_empty": -3.37}}, "dipole_e_Å": 0.04}, {"state": "the arriving gas", "is": "a molecule of SiC₃H₉Cl", "lengths_Å": {"Si81–Cl94": 2.08}, "bonded_neighbours_Å": {"Si81": "C86 1.86, C90 1.86, C82 1.86, Cl94 2.08", "Cl94": "Si81 2.08"}, "loewdin_charges_e": {"Si81": 1.26, "Cl94": -0.31, "mean of all atoms": 0.04}, "homo_lumo_gap_eV": {"r²SCAN+rVV10": 7.09, "HSE06-D3(BJ)": 7.36}}, {"state": "the path's start", "is": "a minimum", "energy_eV": -0.29, "lengths_Å": {"Si55–Cl94": 4.04, "Si81–H79": 3.15, "Si55–H79": 1.49, "Si81–Cl94": 2.09}, "bonded_neighbours_Å": {"Si55": "H79 1.49, Si42 2.35, Si47 2.35, Si54 2.40", "H79": "Si55 1.49", "Si81": "C82 1.86, C86 1.86, C90 1.86, Cl94 2.09", "Cl94": "Si81 2.09"}, "loewdin_charges_e": {"Si55": 0.16, "H79": -0.07, "Si81": 1.24, "Cl94": -0.3, "mean of all atoms": 0.04}, "gap_eV": {"r²SCAN+rVV10": 1.68, "HSE06-D3(BJ)": 2.12}, "dipole_e_Å": 0.32}, {"state": "the saddle", "is": "a saddle", "energy_eV": 1.32, "lengths_Å": {"Si55–Cl94": 3.33, "Si81–H79": 1.65, "Si55–H79": 1.59, "Si81–Cl94": 2.84}, "angles_deg": {"H79–Si55–Cl94": 50, "Si81–Cl94–Si55": 61, "Si55–H79–Si81": 155, "Cl94–Si81–H79": 65}, "imaginary_wavenumber_per_cm": 89, "bonded_neighbours_Å": {"Si55": "H79 1.59, Si42 2.32, Si47 2.35, Si54 2.39", "H79": "Si55 1.59, Si81 1.65", "Si81": "H79 1.65, C90 1.85, C86 1.85, C82 1.87", "Cl94": "none"}, "loewdin_charges_e": {"Si55": 0.29, "H79": -0.12, "Si81": 1.25, "Cl94": -0.58, "mean of all atoms": 0.04}, "gap_eV": {"r²SCAN+rVV10": 1.57, "HSE06-D3(BJ)": 2.01}, "dipole_e_Å": 0.34}, {"state": "intermediate 1", "is": "a minimum", "energy_eV": 1.28, "lengths_Å": {"Si55–Cl94": 3.38, "Si81–H79": 1.6, "Si55–H79": 1.63, "Si81–Cl94": 3.4}}, {"state": "the path's end", "is": "a minimum", "energy_eV": -0.04, "lengths_Å": {"Si55–Cl94": 2.09, "Si81–H79": 1.5, "Si55–H79": 3.41, "Si81–Cl94": 3.75}, "bonded_neighbours_Å": {"Si55": "Cl94 2.09, Si42 2.35, Si47 2.35, Si54 2.42", "H79": "Si81 1.50", "Si81": "H79 1.50, C90 1.87, C86 1.87, C82 1.87", "Cl94": "Si55 2.09"}, "loewdin_charges_e": {"Si55": 0.37, "H79": -0.16, "Si81": 1.08, "Cl94": -0.24, "mean of all atoms": 0.04}, "gap_eV": {"r²SCAN+rVV10": 1.66, "HSE06-D3(BJ)": 2.1}, "dipole_e_Å": 0.06}, {"state": "the surface after the step", "is": "a minimum", "lengths_Å": {"Si55–Cl94": 2.08}, "stiff_vibrations_per_cm": [2164], "bonded_neighbours_Å": {"Si55": "Cl94 2.08, Si42 2.35, Si47 2.35, Si54 2.41", "Cl94": "Si55 2.08"}, "loewdin_charges_e": {"Si55": 0.37, "Cl94": -0.25, "mean of all atoms": 0.04}, "gap_eV": {"r²SCAN+rVV10": 1.67, "HSE06-D3(BJ)": 2.1}, "band_edges_from_the_vacuum_eV": {"r²SCAN+rVV10": {"highest_filled": -5.45, "lowest_empty": -3.78}, "HSE06-D3(BJ)": {"highest_filled": -5.7, "lowest_empty": -3.61}}, "dipole_e_Å": -0.1}, {"state": "the leaving gas", "is": "a molecule of SiC₃H₁₀", "lengths_Å": {"Si81–H79": 1.49}, "bonded_neighbours_Å": {"H79": "Si81 1.49", "Si81": "H79 1.49, C90 1.87, C82 1.87, C86 1.87"}, "loewdin_charges_e": {"H79": -0.13, "Si81": 1.09, "mean of all atoms": 0.04}, "homo_lumo_gap_eV": {"r²SCAN+rVV10": 7.37, "HSE06-D3(BJ)": 7.67}}]}, "structures": {"about": "Positions in Å of the reacting groups and the atoms that hold them, with the vacuum along +z. The slab is periodic in its plane, so two bonded atoms may be printed a cell apart. The minima and saddles are r²SCAN+rVV10's.", "the path's start": "Si42 6.87 9.43 13.74; Si47 9.59 12.15 13.72; Si54 10.38 8.65 14.93; Si55 8.68 10.35 14.93; H79 8.35 10.70 16.33; Si81 6.86 11.99 18.78; C82 7.99 10.68 19.47; H83 8.66 11.12 20.21; H84 7.42 9.88 19.95; H85 8.60 10.24 18.68; C86 5.76 12.71 20.10; H87 6.37 13.21 20.87; H88 5.08 13.45 19.68; H89 5.17 11.94 20.59; C90 7.81 13.33 17.91; H91 8.57 13.73 18.58; H92 8.31 12.95 17.02; H93 7.16 14.15 17.61; Cl94 5.58 11.04 17.42", "the saddle": "Si42 6.83 9.43 13.76; Si47 9.60 12.19 13.73; Si54 10.44 8.60 14.90; Si55 8.74 10.28 14.78; H79 8.35 10.47 16.30; Si81 8.21 11.30 17.71; C82 10.00 10.94 18.15; H83 10.23 11.44 19.09; H84 10.17 9.87 18.29; H85 10.70 11.30 17.40; C86 7.15 10.38 18.92; H87 7.63 10.40 19.91; H88 6.15 10.81 18.98; H89 7.05 9.34 18.62; C90 8.00 13.12 17.45; H91 8.73 13.67 18.05; H92 8.17 13.39 16.40; H93 6.99 13.44 17.70; Cl94 5.83 11.13 16.16", "the path's end": "Si42 6.86 9.43 13.70; Si47 9.60 12.17 13.73; Si54 10.36 8.66 14.96; Si55 8.64 10.36 14.91; H79 11.10 10.81 17.23; Si81 11.18 10.85 18.72; C82 12.98 10.80 19.22; H83 13.08 10.81 20.31; H84 13.48 9.91 18.84; H85 13.52 11.67 18.83; C86 10.29 9.35 19.41; H87 10.29 9.37 20.50; H88 9.25 9.33 19.08; H89 10.76 8.43 19.09; C90 10.39 12.43 19.33; H91 10.41 12.47 20.42; H92 10.93 13.31 18.96; H93 9.35 12.52 19.01; Cl94 7.95 10.91 16.80"}, "notes_on_the_results": {"doubts": ["Si55–H79 parted between intermediate 1 and the path's end, where no saddle was located, so the saddles given are those of other parts of the step."]}, "run_times": ["search for the step's paths with the learned potential PET-MAD and D3(BJ) (94 atoms): 3,546 s on 16 vCPUs (AMD EPYC).", "first guesses at the step's saddles with the learned potential PET-MAD and D3(BJ) (94 atoms): 294 s on 16 vCPUs (AMD EPYC).", "searches for saddles and their ends with a learned potential, and not DFT, 3 runs (94 atoms): 25 to 212 s each on one shared H100.", "turning groups about their bonds, with no energies: 2 s on 4 vCPUs (AMD EPYC).", "relaxations with a learned potential, and not DFT, 2 runs (80 to 94 atoms): 6 to 21 s each on one shared H100.", "checks of the proposed structures with the learned potential PET-MAD and D3(BJ), 2 runs (94 atoms): 38 to 213 s each on 8 vCPUs (Intel Xeon).", "r²SCAN+rVV10 relaxation in our DFT code, with the learned potential PET-MAD choosing the steps, 8 runs (80 to 94 atoms): 26 to 79 s each on 16 vCPUs (AMD EPYC, Intel Xeon).", "r²SCAN+rVV10 single point in our DFT code, with a search for lower electronic states, 12 runs (80 to 94 atoms): 51 to 93 s each on 16 vCPUs (AMD EPYC).", "r²SCAN+rVV10 relaxation of a molecule in our DFT code, with the learned potential PET-MAD choosing the steps, 2 runs (14 atoms): 22 to 38 s each on 8 vCPUs (AMD EPYC).", "r²SCAN+rVV10 single point of a molecule in our DFT code, with a search for lower electronic states, 2 runs (14 atoms): 30 to 57 s each on 8 vCPUs (AMD EPYC).", "r²SCAN+rVV10 search for saddles and their ends in our DFT code, with the learned potential PET-MAD choosing the steps (94 atoms): 885 s on 16 vCPUs (AMD EPYC).", "search for the lowest product with the learned potential PET-MAD and D3(BJ) (94 atoms): 81 s on 16 vCPUs (Intel Xeon).", "rev-vdW-DF2 single point of a molecule in our DFT code, with a search for lower electronic states, 2 runs (14 atoms): 29 to 33 s each on 8 vCPUs (AMD EPYC).", "RPBE single point of a molecule in our DFT code, with a search for lower electronic states, 2 runs (14 atoms): 17 to 21 s each on 8 vCPUs (AMD EPYC).", "HSE06-D3(BJ) single point of a molecule in our DFT code, with a search for lower electronic states, 2 runs (14 atoms): 35 to 43 s each on 8 vCPUs (AMD EPYC).", "ωB97M-V single point of a molecule in our DFT code, with a search for lower electronic states, 2 runs (14 atoms): 98 to 110 s each on 8 vCPUs (AMD EPYC, Intel Xeon).", "rev-vdW-DF2 single point in our DFT code, with a search for lower electronic states (80 atoms): 31 s on 16 vCPUs (AMD EPYC).", "RPBE single point in our DFT code, with a search for lower electronic states (80 atoms): 25 s on 16 vCPUs (AMD EPYC).", "HSE06-D3(BJ) single point in our DFT code, with a search for lower electronic states (80 atoms): 15 s on one H200.", "ωB97M-V single point in our DFT code, with a search for lower electronic states (80 atoms): 31 s on one H200.", "rev-vdW-DF2 single points on 4 structures in our DFT code, with a search for lower electronic states (94 atoms): 213 s on 16 vCPUs (AMD EPYC).", "RPBE single points on 4 structures in our DFT code, with a search for lower electronic states (94 atoms): 160 s on 16 vCPUs (AMD EPYC).", "HSE06-D3(BJ) single points on 4 structures in our DFT code, with a search for lower electronic states (94 atoms): 86 s on one H200.", "ωB97M-V single points on 4 structures in our DFT code, with a search for lower electronic states (94 atoms): 130 s on one H200.", "r²SCAN+rVV10 force constants by finite differences in our DFT code, 5 runs (80 to 94 atoms): 186 to 1,158 s each on 16 vCPUs (AMD EPYC).", "r²SCAN+rVV10 force constants by finite differences in our DFT code, 2 runs (14 atoms): 352 to 446 s each on 8 vCPUs (AMD EPYC).", "single points of a molecule or a capped cluster in HSE06-D3(BJ), ωB97M-V, r²SCAN+rVV10, in a triple-zeta basis, in our DFT code, 7 runs (14 to 28 atoms): 7 to 54 s each on 8 vCPUs (AMD EPYC, Intel Xeon).", "CCSD(T) of a molecule or a capped cluster in a triple-zeta basis, with MP2 in a quadruple-zeta one, in our DFT code, 4 runs (14 atoms): 36 to 84 s each on 8 vCPUs (AMD EPYC, Intel Xeon).", "CCSD(T) of a molecule or a capped cluster in a triple-zeta basis, with MP2 in a quadruple-zeta one, in our DFT code, 3 runs (28 atoms): 334 to 442 s each on 16 vCPUs (AMD EPYC, Intel Xeon)."]}